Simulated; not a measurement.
{"fragment": "[CH3][N]1[Si]2[N]([CH3])[C]12[CH3]", "formula": "SiC4H9N2", "face": "NiSi(010)", "about": "Part of a network of reactions for the thermal atomic layer deposition of NiSi on itself. The slab was cut from the crystal at rev-vdW-DF2's lattice (a = 5.156, b = 3.364, c = 5.600 Å), and is 6.7 Å thick, with its lowest 40% of atoms held and Ni and Si outermost. In rev-vdW-DF2 its surface energy is 16% above that of the lowest face that was tried, (111), at chemical potentials midway between those of the film's equilibria with its two neighbouring solids. In rev-vdW-DF2's tests of this slab with Cl, CO and an adatom, a finer k-mesh than the energies' moved an energy of adsorption by up to 0.01 eV (0.9%), a wider cell (where the site was the same) by 0.05 eV (3.9%), and more held layers by 0.03 eV (2.3%), where the percentages are of those energies' mean size. Large adsorbates in the wide cell also shift the top atoms sideways, by up to 0.5 Å, which those tests don't cover. ", "method": "Plane-wave PAW DFT. rev-vdW-DF2 made the structures and vibrations, from starts that learned potentials proposed, and r²SCAN+rVV10, optB88-vdW and RPBE are single points on those structures. optB88-vdW is close kin to rev-vdW-DF2, so their agreement shows little, and RPBE has no dispersion, so it binds large fragments too weakly. A star marks what is adsorbed. Each fragment is alone in its cell on a clean face, where a film that grows is crowded and rough. Energies are electronic, with no zero-point energy unless they say so. The slab is Ni40Si40, with its lowest 32 atoms held, in a cell of 1.16 nm² by 25 Å, with a dipole correction. Its k-mesh is 2×2 shifted for structures and 3×3 shifted for energies, which are extrapolated from a Gaussian smearing of 0.2 eV. Each energy had a search for lower electronic states. rev-vdW-DF2's also tested for a magnet, and the other methods have spin only where it found one. Free molecules and solids were relaxed in rev-vdW-DF2 too, in cells and meshes of their own, and each method has one cutoff for them and the slab. Atoms count as bonded within 1.22 times the sum of their covalent radii plus 0.1 Å, and hollows of different stacking aren't told apart. Wavenumbers are with the slab held still, so by the reduced mass the stretch of a bond to one of its atoms is too low, by up to about half where that atom is much the lighter.", "search": "The learned potential PET-MAD relaxed 112 starts, which were made by docking it at random sites. It then tried 96 changes to the lowest. Another learned potential relaxed 144 more starts. DFT relaxed 6 of the proposed structures.", "known_errors": ["Against 9 binding energies of H, O and small molecules on Ru, Rh and Ir, derived from measurements, the mean absolute error was 0.33 eV (29% of the mean size) in rev-vdW-DF2, 0.49 (43%) in r²SCAN+rVV10, 0.33 (29%) in optB88-vdW and 0.29 (25%) in RPBE. In rev-vdW-DF2, all of them were too strong. RPBE's error is mostly that of NH₃ and two alkanes, which it binds too weakly or not at all. In rev-vdW-DF2, 7 differences between them of over 0.2 eV (0.61 on average) were 25% off, and 100% had the right sign. So rev-vdW-DF2 missed our pass mark (0.2 eV and 25%, with differences under 50% off and 85% right in sign). Trends between faces are barely tested. No measured case had a halogen, a precursor or a large ligand, or was on Mo or a compound.", "A random 75 early fragments were searched again, about three times as hard and from another seed. In rev-vdW-DF2 that found a state over 0.1 eV lower (3% of a mean formation energy) in 6 of them, by at most 0.8 eV. The larger ones among them had had about 50 to 65 starts on PET-MAD, where later ones have 112."], "first_starts_that_became_something_else_on_PET-MAD": {"SiN(C(CH3)(NCH3))(CH3)*": 23, "cyclo[C(CH3)N(CH3)SiN(CH3)]*": 5, "Me-amd* + Si*": 2, "cyclo[C(CH3)(NCH3)N(CH3)Si]*": 2}, "formation_energy_eV": {"reaction": "4 CH4(g) + 2 NH3(g) + SiH4(g) → [CH3][N]1[Si]2[N]([CH3])[C]12[CH3]* + 8.5 H2(g)", "rev-vdW-DF2": 2.56, "r²SCAN+rVV10": 3.07, "optB88-vdW": 2.54, "RPBE": 4.38, "range": "1.84 eV, 59% of their mean size (0.53 eV without RPBE)", "signs": "agree"}, "in_rev-vdW-DF2": {"bonded": "Si to 1 Ni and 1 Si", "bonds_to_the_slab_Å": {"Si6–Ni(s)": [2.23], "Si6–Si(s)": [2.37]}, "own_bonds_Å": {"C1–N5": 1.44, "N5–Si6": 1.89, "Si6–N7": 1.85, "N7–C8": 1.44, "N5–C12": 1.33, "Si6–C12": 2.34, "N7–C12": 1.34, "C12–C13": 1.49}, "bader_charge_e": 0.44, "bader_charges_e": {"C1": 0.36, "N5": -1.39, "Si6": 1.26, "N7": -1.41, "C8": 0.36, "C12": 1.0, "C13": 0.03}, "work_function_eV": {"clean": 5.01, "with_it": 3.31}, "d_band_centre_of_the_bonded_atoms_when_clean_eV": -1.77, "largest_move_of_a_slab_atom_Å": 0.15, "wavenumbers_cm-1": "21 38 43 55 69 96 107 123 138 165 197 263 277 317 346 518 556 578 597 788 915 1008 1058 1090 1103 1123 1147 1258 1352 1381 1399 1416 1420 1430 1434 1440 1445 1503 1548 2901 2908 2950 2962 2965 2991 3001 3013 3050", "poses_and_their_eV_above_it_on_the_structures_mesh": [["Si to 1 Ni and 1 Si", 0.0], ["N to 1 Si; Si to 2 Ni and 1 Si; N to 1 Ni; C to 1 Si", 0.06], ["N to 1 Si; Si to 2 Ni; C to 1 Si", 0.08], ["Si to 2 Ni and 1 Si", 0.21]], "structure_Å": "C1 0.00 0.00 3.17; H2 -0.19 -0.15 4.25; H3 0.51 -0.89 2.78; H4 -0.97 0.09 2.65; N5 0.81 1.17 2.95; Si6 1.46 2.19 1.49; N7 1.68 3.13 3.08; C8 2.33 4.32 3.57; H9 2.84 4.80 2.72; H10 3.08 4.09 4.33; H11 1.60 5.04 3.98; C12 1.11 2.15 3.80; C13 0.84 2.20 5.26; H14 1.65 2.74 5.78; H15 -0.10 2.75 5.45; H16 0.75 1.20 5.69; Si(s) -0.41 2.51 0.06; Ni(s) 3.03 1.52 0.06"}, "run_times": ["a search for a fragment's poses with the learned potential PET-MAD (96 atoms): 1,610 s on 16 vCPUs (AMD EPYC).", "relaxations with a learned potential, and not DFT (96 atoms): 39 s on one shared H100.", "rev-vdW-DF2 relaxation of a slab, 7 runs (80 to 96 atoms): 40 to 1,185 s each on 16 vCPUs (AMD EPYC, Intel Xeon).", "rev-vdW-DF2 single point on a slab, with a search for lower electronic states, 4 runs (80 to 96 atoms): 38 to 781 s each on 16 vCPUs (Intel Xeon).", "r²SCAN+rVV10 single point on a slab, with a search for lower electronic states, 2 runs (80 to 96 atoms): 477 to 537 s each on 16 vCPUs (Intel Xeon).", "optB88-vdW single point on a slab, with a search for lower electronic states, 2 runs (80 to 96 atoms): 35 to 68 s each on 16 vCPUs (AMD EPYC).", "RPBE single point on a slab, with a search for lower electronic states, 2 runs (80 to 96 atoms): 28 to 100 s each on 16 vCPUs (AMD EPYC).", "rev-vdW-DF2 force constants of an adsorbate by finite differences in the DFT code, 3 runs (96 atoms): 517 to 930 s each on 16 vCPUs (AMD EPYC, Intel Xeon)."]}